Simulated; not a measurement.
{"formula": "Al2GeO4", "space_group": "Ama2", "property": "refractive index and optical absorption", "method": {"name": "r²SCAN by independent particles, moved to HSE06's gap, without excitons, local fields, phonons or spin–orbit coupling", "program": "dft", "known_error": "In our tests on 54 crystals with direct gaps over 1.2 eV, it missed the refractive index measured below the gap by 3% on average, while Abbe numbers were about a quarter too high, and absorption near the edge was often only half the measured."}, "notes": ["Coordinates of k are in the reciprocal axes of the conventional cell.", "The remaining notes are on the crystal's structure and ground state.", "The gap in r²SCAN is typically 20 to 30% too narrow, by our tests."], "values": {"refractive_index_at_long_wavelengths": 1.75, "electronic_permittivity": 3.06, "refractive_index_at_589_nm": 1.78, "refractive_index_at_589_nm_by_polarisation": {"along a": 1.79, "along b": 1.73, "along c": 1.83}, "birefringence_at_long_wavelengths": 0.091, "birefringence_at_589_nm": 0.103, "abbe_number": 33, "onset_of_direct_absorption_at_1_per_μm_eV": 5.43, "onset_above_band_gap_eV": 0.11, "onset_of_direct_absorption_at_10_per_μm_eV": 5.54, "direct_absorption_at_589_nm_per_μm": 0, "efficiency_of_an_ideal_solar_cell_0.5_μm_thick_by_direct_absorption_percent": 0.0}, "structure": {"cell": {"a": 8.102, "b": 9.571, "c": 4.963}, "sites": [["Al", "8c", 0.0522, 0.1677, 0], ["Ge", "4b", 0.25, 0.0825, 0.4914], ["O", "4a", 0, 0, 0.0708], ["O", "4b", 0.25, 0.1882, 0.1622], ["O", "8c", 0.0763, 0.2042, 0.6511]], "relaxed_in": "r²SCAN", "starting_structure": "a guess, made by putting other elements into another crystal's structure, and relaxing or resizing it with learned potentials"}, "ground_state": {"method": "r²SCAN", "program": "dft", "energy_above_hull_meV_per_atom": 139, "magnetic_order": "none"}, "notes_on_the_results": {"notes": ["Every transition is moved up by 0.74 eV, which makes the least direct gap 5.43 eV, as in HSE06. The band gap in HSE06 is 5.32 eV, and without phonons nothing is absorbed between the two.", "The transition across r²SCAN's least direct gap, at the zone-boundary point k = (0, 0.5, 0.5), is allowed: its Kane energy 2|p|²/m is 2.04 eV, as a mean over polarisations (0.00 along a, 0.79 along b and 5.3 along c).", "The polarisations' onsets lie close together: their spread, from where one reaches 1 per μm to where all do, is 0.07 eV.", "Up to 12 eV, the mean ε₂, smoothed, has peaks of 3.7 at 6.3 eV and 2.8 at 10.7 eV.", "The onsets share the error of HSE06's gap. In our tests on crystals other than halides to which it gave 4 to 6 eV, HSE06 missed 14 measured band gaps by 0.4 eV on average, nearly always too narrow, and 28 edges of absorption by as much, either way."]}, "run_times": {"this_property": ["HSE06 single point with band energies (14 atoms, 32 k-points, bands at 1 k-point): 24 s on 16 vCPUs (Intel Xeon).", "r²SCAN single point with independent-particle optics, 2 runs (14 atoms, 108 k-points): 16 s (1 k-point for the optics, 27 empty bands) and 1.7 min (42 empty bands) on 4 vCPUs (AMD EPYC).", "Together these used 14 vCPU-minutes."]}}